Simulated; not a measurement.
{"formula": "Rh4IrPd", "space_group": "P4/mmm", "property": "electric field gradients and quadrupole couplings", "method": {"name": "r²SCAN", "program": "our DFT code", "known_error": "These runs use's own PAW data, which differ from the ground state's."}, "notes": ["The gradients are for atoms at rest. Vzz is the tensor's principal value of largest size. A coupling is the size of eQVzz/h, for the isotope's tabulated quadrupole moment Q (Stone, IAEA, INDC(NDS)-0833, 2021). A site's number counts its element's sites in the structure's order.", "Spin–orbit coupling is left out, which can move the gradients at and beside Ir. In our tests it moved some heavy elements' by next to nothing, and Bi's in Bi₂Se₃ by over half."], "caution": "Some of these results are doubtful; see the notes after them.", "structure": {"cell": {"a": 2.702, "c": 11.499}, "sites": [["Rh", "2g", 0, 0, 0.3284], ["Rh", "2h", 0.5, 0.5, 0.1653], ["Ir", "1a", 0, 0, 0], ["Pd", "1d", 0.5, 0.5, 0.5]], "relaxed_in": "r²SCAN", "starting_structure": "a calculated one from the Alexandria database"}, "values": {"sites": {"Rh1": {"Vzz_1e21_V_per_m2": -0.29, "asymmetry": 0.0}, "Rh2": {"Vzz_1e21_V_per_m2": -0.47, "asymmetry": 0.0}, "Ir": {"Vzz_1e21_V_per_m2": 0.9, "asymmetry": 0.0, "Vzz_axis": "along c", "isotope": "191Ir", "quadrupole_coupling_size_MHz": 17.8, "highest_NQR_line_MHz": 8.88}, "Pd": {"Vzz_1e21_V_per_m2": 2.07, "asymmetry": 0.0, "isotope": "105Pd", "quadrupole_coupling_size_MHz": 33.1, "highest_NQR_line_MHz": 9.92}}}, "ground_state": {"method": "r²SCAN", "program": "our DFT code", "energy_above_hull_meV_per_atom": 46, "magnetic_order": "none"}, "notes_on_the_results": {"notes": ["At Ir, a coarser mesh of k-points changes the gradient by 10%.", "By Löwdin's projections in our DFT code, Ir's d orbitals hold 7.83 electrons, and dxy + dx²−y² − (dxz + dyz)/2 − dz² is −0.01, with z along the axis of Vzz. These counts move charge from anions to cations, so they compare only between sites with like neighbours, and to about 0.03 electron. A positive imbalance makes Vzz more positive, but uneven p orbitals, which aren't counted, often outweigh it.", "The gradient at Pd is what is left of large parts that cancel. In our repeats of gradients over 0.3 × 10²¹ V/m² that passed our other checks, our DFT code's and VASP's sizes differed by over a quarter at 3 of 36 sites of Pd.", "The gradient at Ir is less sure than the known error says.", "At Rh1, Rh2 and Pd, a coarser mesh of k-points may change the gradient by up to a quarter, or by 0.04 × 10²¹ V/m² where it is small."]}, "run_times": {"this_property": ["Our DFT code, r²SCAN single point with electric field gradients (6 atoms, 4,410 k-points): 99 s on 4 vCPUs (Intel Xeon).", "Our DFT code, r²SCAN single point with electric field gradients on a coarser k-mesh as a check (6 atoms, 2,312 k-points): 31 s on 4 vCPUs (Intel Xeon).", "Our DFT code, r²SCAN single point (6 atoms, 972 k-points): 18 s on 4 vCPUs (AMD EPYC).", "Together these used 9.9 vCPU-minutes."]}}